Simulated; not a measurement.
{"formula": "MnSbTe", "space_group": "P3m1", "property": "band gap", "method": {"name": "HSE06, without phonons or spin–orbit coupling", "program": "dft", "known_error": "In our tests HSE06 left no gap in two magnets that are measured to have one of about 1 eV or more."}, "notes": ["The calculation keeps the crystal's symmetry, so it could miss a gap that needs orbitals or charges to order, or atoms to pair.", "The remaining notes are on the crystal's structure and ground state.", "r²SCAN+rVV10 can give a metal moments that are too large, or that the real one lacks, and can choose the wrong order.", "r²SCAN's large moments on Mn made several metals' volumes over 5% too large in our tests."], "values": {"band_gap_eV": 0.0}, "structure": {"cell": {"a": 3.956, "c": 5.545}, "sites": [["Mn", "1a", 0, 0, 0], ["Sb", "1b", "1/3", "2/3", 0.2626], ["Te", "1c", "2/3", "1/3", 0.7428]], "relaxed_in": "r²SCAN+rVV10", "starting_structure": "a calculated one from the Alexandria database"}, "ground_state": {"method": "r²SCAN+rVV10", "program": "dft", "energy_above_hull_meV_per_atom": 198, "band_gap_eV": 0.0, "band_gap_with_spin_orbit_eV": 0.0, "magnetic_order": "antiferromagnetic"}, "notes_on_the_results": {"notes": ["The remaining notes are on the crystal's structure and ground state.", "Another structure of this formula, one built by analogy with a form of FeSbTe, in space group P2_1/c, lies 75 meV per atom below the crystal."]}, "run_times": {"this_property": ["HSE06 single point with band energies, 2 runs (6 atoms, 144 k-points, bands at 5 k-points, spin-polarised): 36 s to 1.7 min each on 16 vCPUs.", "PBEsol+U single point, 2 runs (6 atoms, 36 k-points, spin-polarised): 4 to 5 s each on 4 vCPUs (Intel Xeon).", "PBEsol+U search for the lowest filling of the orbitals (6 atoms, 36 k-points, spin-polarised, light settings): 7 s on 4 vCPUs (Intel Xeon).", "Together these used 38 vCPU-minutes."]}}